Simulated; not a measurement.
{"formula": "ScGa7N8", "space_group": "Cm", "property": "relaxed structure and formation energy", "method": {"name": "r²SCAN", "program": "dft", "known_error": "On compounds other than oxides and halides in our tests, it missed measured formation enthalpies by 0.06 eV per atom and volumes by 1.6% on average. Its competing phases and elements may have used one too. Put on one zero, their energies agreed within 0.13 meV per atom in nine of ten, but about one magnetic run in fifty ended in another state."}, "notes": ["A learned potential took the relaxation's first steps, and DFT finished it. No distortion of lower symmetry was looked for, except any that an order of spins or orbitals brings, so the crystal may be unstable against one.", "The hull is built from a list of measured and predicted phases of these elements, in the same method. Most of those were relaxed by a learned potential and then loosely by DFT, which in a few left the potential's cell as it was.", "In our tests the cohesive energies of 22 transition metals missed by 0.4 eV per atom on average, and a compound carries its elements' errors in proportion.", "A label such as Ga1 counts that element's sites, in the structure's order.", "The formation energy is relative to hcp Sc (ferromagnetic in r²SCAN, unlike the real metal; the moments lower that metal by about 40 meV per Sc atom), α-Ga and N₂ molecules.", "Our list of phases has no other structure of this formula, so none was compared.", "The gap in r²SCAN is typically 20 to 30% too narrow, by our tests."], "caution": "Some of these results are doubtful; see the notes after them.", "structure": {"cell": {"a": 10.434, "b": 6.445, "c": 7.64, "beta": 133}, "sites": [["Sc", "2a", 0, 0, 0], ["Ga", "2a", 0.0884, 0, 0.6671], ["Ga", "2a", 0.504, 0, 0.0043], ["Ga", "2a", 0.5812, 0, 0.6645], ["Ga", "4b", 0.2518, 0.2526, 0.5012], ["Ga", "4b", 0.338, 0.248, 0.1709], ["N", "2a", 0.1984, 0, 0.9997], ["N", "2a", 0.2771, 0, 0.6679], ["N", "2a", 0.6937, 0, 0.0023], ["N", "2a", 0.7623, 0, 0.6538], ["N", "4b", 0.027, 0.2599, 0.1763], ["N", "4b", 0.4406, 0.2518, 0.5021]], "relaxed_in": "r²SCAN", "before_relaxation": {"source": "an ordered model of a disordered alloy, made by putting other elements into a structure from the Materials Project or the Crystallography Open Database and relaxing it with the learned potential PET-OMat", "space_group": "Cm", "cell": {"a": 10.562, "b": 6.509, "c": 7.725, "beta": 133.1}, "sites": [["Sc", "2a", 0, 0, 0], ["Ga", "2a", 0.0882, 0, 0.6671], ["Ga", "2a", 0.5038, 0, 0.004], ["Ga", "2a", 0.5816, 0, 0.6645], ["Ga", "4b", 0.2518, 0.2524, 0.5008], ["Ga", "4b", 0.3378, 0.248, 0.1704], ["N", "2a", 0.1973, 0, 0.9995], ["N", "2a", 0.2767, 0, 0.6676], ["N", "2a", 0.6933, 0, 0.002], ["N", "2a", 0.7633, 0, 0.6552], ["N", "4b", 0.0263, 0.2587, 0.1752], ["N", "4b", 0.4403, 0.2517, 0.5017]]}}, "values": {"formation_energy_eV_per_atom": -0.773, "energy_above_hull_meV_per_atom": 71, "cohesive_energy_eV_per_atom": 4.66, "band_gap_eV": 2.57, "density_g_per_cm3": 5.7, "volume_Å3_per_atom": 11.74, "magnetic_order": "none", "dimensions_of_bonding": 3, "is_polar": true, "nearest_neighbours_Å": {"Ga–N": 1.93, "Sc–N": 2.04}, "neighbours": {"Sc": "4 N (2 at 2.04, 1 at 2.05 and 1 at 2.07 Å) and 12 Ga at 3.20 to 3.24 Å [ScN₄ tetrahedron]", "Ga1, Ga2 and Ga3": "4 N at 1.94 to 1.99 Å [GaN₄ tetrahedron]", "Ga4 and Ga5": "4 N at 1.93 to 1.98 Å, 10 Ga at 3.18 to 3.26 Å and 2 Sc at 3.20 to 3.24 Å [GaN₄ tetrahedron, angles 106 to 112°]", "N1, N4 and N5": "3 Ga at 1.93 to 1.95 Å and 1 Sc at 2.04 to 2.07 Å", "N2, N3 and N6": "4 Ga at 1.96 to 1.99 Å"}, "lowest_mixture_of_other_formulas": [{"formula": "GaN", "space_group": "P6_3mc", "share_of_atoms": 0.875, "formation_energy_eV_per_atom": -0.653, "structure_is_from": "the Materials Project"}, {"formula": "ScN", "space_group": "Fm-3m", "share_of_atoms": 0.125, "formation_energy_eV_per_atom": -2.18, "structure_is_from": "the Materials Project"}], "energy_above_that_mixture_meV_per_atom": 71}, "notes_on_the_results": {"notes": ["Through its 4 N, Sc shares corners with 12 Ga. Through their 4 N, Ga1 and Ga3 each share corners with 1 Sc and 11 Ga (Ga–N–Ga 108 to 112°). Through their 4 N, Ga2, Ga4 and Ga5 each share corners with 2 Sc and 10 Ga (Ga–N–Ga 108 to 112°).", "No moments survive from a start with parallel spins.", "Whether the band gap is direct is left open, since the calculated cell is nearly 4 copies of a smaller one, whose bands it folds together."]}, "run_times": {"relaxation_and_ground_state": ["The learned potential PET-MAD, first guess at the structure, which DFT may not use (16 atoms): 13 s on 4 vCPUs (Intel Xeon).", "r²SCAN single point, 2 runs (16 atoms): 17 s (192 k-points) and 24 s (45 k-points, spin-polarised) on 4 vCPUs.", "r²SCAN relaxation (16 atoms, 45 k-points, 4 steps): 6 s on 16 vCPUs (AMD EPYC 9R45).", "r²SCAN single point with band energies, 2 runs (16 atoms, 45 k-points): 11 s (bands at 5 k-points) and 27 s (bands at 116 k-points) on 4 vCPUs (Intel Xeon 6975P-C).", "Together these used 7.7 vCPU-minutes."]}}